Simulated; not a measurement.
{"formula": "Zr4Pt2O", "space_group": "I4/mmm", "property": "Bader charges", "method": {"name": "r²SCAN, with Bader's analysis of the density", "program": "our DFT code", "known_error": "In our tests on over 100 crystals, our DFT code's and VASP's mean charges of an element differed by 0.01 e in the median, and by about 0.3 e at most, in perchlorates, where our DFT code's match a calculation with all the electrons."}, "notes": ["A Bader charge is not an oxidation state: in a salt it's usually smaller, and in an alloy it also counts how the atoms share the space.", "Our own script averages the atoms' charges, and gives any maximum of the density on a bond between two like atoms of a non-metal or metalloid to those atoms.", "Electrons between the atoms, as in an electride, count as an atom's unless the density has a maximum there.", "The values leave out spin–orbit coupling."], "structure": {"cell": {"a": 4.312, "c": 14.005}, "sites": [["Zr", "4c", 0, 0.5, 0], ["Zr", "4e", 0, 0, 0.1851], ["Pt", "4e", 0, 0, 0.366], ["O", "2a", 0, 0, 0]], "relaxed_in": "r²SCAN", "starting_structure": "a calculated one from the Alexandria database"}, "values": {"mean_charges_e": {"Zr": 1.66, "Pt": -2.58, "O": -1.49}, "mean_basin_volumes_Å3": {"Zr": 14.3, "Pt": 31.2, "O": 10.4}}, "ground_state": {"method": "r²SCAN", "program": "our DFT code", "energy_above_hull_meV_per_atom": 87, "magnetic_order": "none"}, "notes_on_the_results": {"notes": ["The remaining notes are on the crystal's structure and ground state.", "Another structure of this formula, one built by analogy with a form of Zr₄Pd₂O, in space group Fd-3m, lies 76 meV per atom below the crystal."]}, "run_times": {"this_property": ["Our DFT code, r²SCAN single point with Bader charges (7 atoms, 800 k-points): 26 s on 4 vCPUs (Intel Xeon)."]}}